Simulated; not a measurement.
{"formula": "La5Y3S8", "space_group": "R-3m", "property": "relaxed structure and formation energy", "method": {"name": "r²SCAN", "program": "dft", "known_error": "On compounds other than oxides and halides in our tests, it missed measured formation enthalpies by 0.06 eV per atom and volumes by 1.6% on average. Its competing phases and elements may have used any of our builds. Put on one zero, their energies agreed within 0.13 meV per atom in nine of ten, but about one magnetic run in fifty ended in another state."}, "notes": ["A learned potential took the relaxation's first steps, and DFT finished it. No distortion of lower symmetry was looked for, except any that an order of spins or orbitals brings, so the crystal may be unstable against one.", "The hull is built from a list of measured and predicted phases of these elements, in the same method. Most of those were relaxed by a learned potential and then loosely by DFT, which in a few left the potential's cell as it was.", "In our tests the cohesive energies of 22 transition metals missed by 0.4 eV per atom on average, and a compound carries its elements' errors in proportion.", "The states at the Fermi level are averaged over about 0.1 eV.", "A label such as La1 counts that element's sites, in the structure's order.", "The formation energy is relative to double hcp La, hcp Y (ferromagnetic in r²SCAN, unlike the real metal; the moments lower that metal by about 40 meV per Y atom) and orthorhombic S₈.", "Our list of phases has no other structure of this formula, so none was compared."], "structure": {"cell": {"a": 8.108, "c": 20.089}, "sites": [["La", "3a", 0, 0, 0], ["La", "3b", 0, 0, 0.5], ["La", "9d", 0.5, 0, 0.5], ["Y", "9e", 0.5, 0, 0], ["S", "6c", 0, 0, 0.2571], ["S", "18h", 0.1616, 0.8384, 0.5884]], "relaxed_in": "r²SCAN", "before_relaxation": {"source": "a calculated one from the Alexandria database", "space_group": "R-3m", "cell": {"a": 8.117, "c": 20.036}, "sites": [["La", "3a", 0, 0, 0], ["La", "3b", 0, 0, 0.5], ["La", "9d", 0.5, 0, 0.5], ["Y", "9e", 0.5, 0, 0], ["S", "6c", 0, 0, 0.2565], ["S", "18h", 0.1621, 0.8379, 0.5879]]}}, "values": {"formation_energy_eV_per_atom": -2.366, "energy_above_hull_meV_per_atom": 9, "cohesive_energy_eV_per_atom": 5.84, "band_gap_eV": 0.0, "states_at_fermi_level_per_eV_per_atom": 0.5, "unenhanced_sommerfeld_coefficient_mJ_per_K2_per_mol_of_atoms": 1.18, "density_g_per_cm3": 5.3, "volume_Å3_per_atom": 23.83, "magnetic_order": "none", "dimensions_of_bonding": 3, "is_polar": false, "nearest_neighbours_Å": {"Y–S": 2.79, "La–S": 2.88}, "neighbours": {"La1": "6 S at 2.88 Å [LaS₆ octahedron, angles 87 to 93°]", "La2": "6 S at 2.88 Å [LaS₆ octahedron, angles 86 to 94°]", "La3": "6 S (2 at 2.96 and 4 at 2.97 Å) [LaS₆ octahedron, angles 86 to 94°]", "Y": "6 S (4 at 2.79 and 2 at 2.80 Å) [YS₆ octahedron, angles 87 to 93°]", "S1": "3 Y at 2.80 Å and 3 La at 2.96 Å", "S2": "2 Y at 2.79 Å and 4 La (2 at 2.88 and 2 at 2.97 Å)"}, "lowest_mixture_of_other_formulas": [{"formula": "LaYS2", "space_group": "R-3m", "share_of_atoms": 0.75, "formation_energy_eV_per_atom": -2.354, "structure_is_by_analogy": true}, {"formula": "LaS", "space_group": "Fm-3m", "share_of_atoms": 0.25, "formation_energy_eV_per_atom": -2.435, "structure_is_from": "the Materials Project"}], "energy_above_that_mixture_meV_per_atom": 9}, "notes_on_the_results": {"notes": ["Through their 6 S, La1 and La2 each share edges with 6 La and 6 Y, and corners with 6 La (La–S–La 175°). Through its 6 S, La3 shares edges with 8 La and 4 Y, and corners with 6 Y. Through its 6 S, Y shares edges with 8 La and 4 Y, and corners with 6 La.", "The relaxed crystal is itself among the listed phases, one from Alexandria.", "No lower state came from starting with parallel or opposed spins."]}, "run_times": {"relaxation_and_ground_state": ["The learned potential PET-MAD, first guess at the structure, which DFT may not use (16 atoms): 19 s on 4 vCPUs (AMD EPYC).", "r²SCAN single point, 3 runs (16 atoms): from 20 s (108 k-points, light settings) to 38 s (6×6×6 k-mesh) on 4 vCPUs (AMD EPYC), summing to 85 s.", "r²SCAN single point, 8 runs (16 atoms, 108 k-points, spin-polarised, light settings): 8 to 16 s each on 16 vCPUs (AMD EPYC), summing to 87 s.", "r²SCAN relaxation (16 atoms, 5×5×5 k-mesh, 5 steps): 14 s on 16 vCPUs (AMD EPYC).", "r²SCAN single point with band energies (16 atoms, 5×5×5 k-mesh, bands at 65 k-points): 9 s on 16 vCPUs (AMD EPYC).", "Together these used 36 vCPU-minutes."]}}